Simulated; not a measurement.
{"formula": "BaFeZnGa2", "space_group": "P4/mmm", "property": "magnetic ground state among collinear orders", "method": {"name": "r²SCAN", "program": "dft", "known_error": "On metals of V to Ni other than oxides and halides in our tests, it told rightly whether a magnet has a net moment or is an antiferromagnet in 82 of 96, made strong magnets' net moments 14% too large on average, and gave moments to 13 of 22 that have no magnetic order. Its competing phases and elements may have used any of our builds. Put on one zero, their energies agreed within 0.13 meV per atom in nine of ten, but about one magnetic run in fifty ended in another state."}, "notes": ["The moments are spins alone, and a site's is that within a sphere whose radius is about 0.4 of its atom's shortest bond.", "r²SCAN puts the magnetic metals Cr, Fe and Co too low in energy beside many of their compounds, so one that has been made can seem unstable, most of all where that element is among its competing phases.", "Plain r²SCAN's moments in the antiferromagnetic metals that we tested were about right where the measured ones are large, but 1 to 2 μB too high where those are about 2 μB or less. Plain r²SCAN also gives moments, small or large, to many metals that have no magnetic order."], "caution": "Some of these results are doubtful; see the notes after them.", "structure": {"cell": {"a": 4.713, "c": 4.872}, "sites": [["Ba", "1a", 0, 0, 0], ["Fe", "1d", 0.5, 0.5, 0.5], ["Zn", "1c", 0.5, 0.5, 0], ["Ga", "2e", 0, 0.5, 0.5]], "relaxed_in": "r²SCAN", "starting_structure": "a calculated one from the Alexandria database"}, "values": {"magnetic_order": "antiferromagnetic", "kind_of_order_is_decided_in_this_method": true, "net_moment_μB_per_formula_unit": 0.0, "site_moments_μB": {"Fe": [2.06, -2.06]}, "list_of_orders": [{"order": "the ground state's order (spins opposed in all of the Fe–Fe pairs at 4.72 Å and all at 4.85 Å)", "energy_meV_per_magnetic_atom": -254}, {"order": "spins opposed in all of the Fe–Fe pairs at 4.72 Å and none at 4.85 Å", "energy_meV_per_magnetic_atom": -157}, {"order": "spins opposed in half of the Fe–Fe pairs at 4.72 Å and all at 4.85 Å", "energy_meV_per_magnetic_atom": -107}, {"order": "spins opposed in half of the Fe–Fe pairs at 4.72 Å and none at 4.85 Å", "energy_meV_per_magnetic_atom": -61}, {"order": "parallel spins", "energy_meV_per_magnetic_atom": 0}]}, "ground_state": {"method": "r²SCAN", "program": "dft", "energy_above_hull_meV_per_atom": 132}, "notes_on_the_results": {"notes": ["By their coarse meshes of k-points, the list's energies can be several meV off.", "Spins are opposed in all of the Fe–Fe pairs at 4.71 Å and in all at 4.87 Å. The spins form alternating (111) layers, 2.8 Å apart.", "This is the lowest state found from 11 collinear starts. The list's distances and energies, per Fe, are from rougher runs with fewer k-points, on the structure relaxed from parallel spins. With the two compared states relaxed and with the full k-points, this state lies 257 meV per Fe below parallel spins. The list leaves out further states, from +27 up."]}}